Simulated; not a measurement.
{"property": "hyperfine couplings of a paramagnetic defect, as ESR and ENDOR would see them", "host": "β-Si₃N₄", "formula": "Si3N4", "defect": "C on a site of Si next to P on a site of Si", "symbol": "C_Si–P_Si", "charge": 0, "spin_S": "1/2", "method": "Every coupling is calculated by DFT, and not measured, in the plane-wave PAW program VASP 6.6.1 (a patched build), with the tensors as in Szász, Hornos, Marsman and Gali (Phys. Rev. B 88, 075202). Each is under its method's name: the screened hybrid HSE06; DD-PBE0, an unscreened hybrid with a share of 1/ε∞ = 0.248 of exact exchange (with ε∞ from r²SCAN in our DFT code); the meta-GGA r²SCAN; or the GGA PBEsol. With less exact exchange a trapped carrier tends to spread further. The cell has 168 sites, on r²SCAN's lattice from our DFT code, with the Γ point alone, a cutoff of 400 eV and the PAW files C, N, P_GW and Si_GW. The starting structure and the spin came from an earlier search over sites, shapes and spins, in r²SCAN and HSE06 in our DFT code. HSE06 relaxed it at that spin, aiming at forces under 0.05 eV/Å. Each method was then made self-consistent at that one structure and spin, from HSE06's orbitals. The contact term includes VASP's perturbative term for the core's polarisation at C and N, which VASP finds with a GGA's potential in every method. It leaves out the frozen core's polarisation at P and Si. The calculation is scalar-relativistic, with no spin–orbit coupling, and so has no g shift and no orbital term. It has no vibrations either. Nuclear spins, moments and abundances are from EasySpin's table, after Stone (IAEA INDC(NDS)-0658 and 0650).", "lab_check": "For nuclei other than transition-metal guests' own, the method passed its check against 73 measured couplings of 45 centres: HSE06's median error in a coupling's size was 7%, with 65 within 30%. DD-PBE0's was 7%, r²SCAN's 10% and PBEsol's 19%. HSE06's median error in 16 measured quadrupole couplings' sizes was 8%, and 58 of 71 centres had the point group of their source's model. Signs weren't checked, and many of the measured values were read from abstracts or from others' tables. Another 8 measured centres have no finished calculation.", "known_error": "In tests in HSE06 on a few centres, the largest coupling of the atom with the most spin changed by up to 7% in a cell twice as large (5 centres, in SiC, AlN, Si₃N₄ and HfO₂), by up to 3% with a higher cutoff and finer grids (9 centres), and by under 1% when relaxed further (10). In the first two of those tests, weaker couplings changed by up to 11% and 6%. All of those were at the Γ point. For five more centres in smaller cells of InGaZnO₄, In₂O₃ and ZnO, three of them at a mean-value point, the higher cutoff and finer grids changed none by over 4%. In narrower gaps the spin reaches further, and the errors are larger: for Se⁺ in Si, in PBEsol, 512 sites on a mesh changed the nearest Si's coupling by about 20%, and a weaker one by over a factor of two. Each PAW file was tested on a few small radicals or free ions, against all-electron X2C in PySCF in the same functional, with the coupling's operator by our own code. Each isotope below has VASP's error in a for the worst test with s-like spin, and for the worst with pure p or d spin, whose a comes from polarisation alone, where there was such a test. Those errors are percentages of the all-electron HSE06 value, and a positive one lies on the side away from zero. With p or d spin, much of r²SCAN's and PBEsol's difference from HSE06 in a is this error in the core's treatment, so b and the atoms' spins compare the functionals more fairly. The field gradients weren't tested in that way. Quadrupole couplings of B, Zn, Ga, Ge and In may be somewhat off. Searching 61 defects again, with three times the random moves, found a lower state at 7 of their 183 stable charges (4%).", "definitions": "Couplings are for H = S·A·I, with the state's whole spin S, and include the sign of the isotope's magnetic moment. The isotropic part a is the contact term. The axial part b is half of the dipolar principal value of largest size, so an axial tensor has a + 2b along its axis and a − b across it. At g = 2, 28.0 MHz splits a line by 1 mT. Vzz is the electric field gradient's principal value of largest size, and η is |Vxx − Vyy|/|Vzz|. In the methods other than HSE06, b and Vzz are from the principal values whose axes lie nearest to HSE06's. An atom's spin is the net spin, in electrons, of all the space that is nearer to it than to any other atom, so a vacancy's is shared among its neighbours. The parts by angular momentum are those within its PAW sphere, which misses much of a diffuse orbital and can take in some of a neighbour's. Places are in Å from the defect's middle. They and the axes are in the Cartesian frame of the primitive cell below. A small v is a vacancy.", "structure_in_HSE06": {"in_words": "One C lies 0.51 Å from a 4-fold site of Si, with 3 N at 1.44 to 1.46 Å. One P lies on a 4-fold site of Si, with 4 N at 1.54 to 1.69 Å. Those two atoms are 3.36 Å apart.", "atoms_as_element_x_y_z_spin": ["C 0.00 -0.18 1.67 0.65", "P 0.00 0.18 -1.67 0.00", "N 1.22 -0.87 1.36 0.06", "N -0.02 0.89 2.65 0.02", "N -1.25 -0.87 1.36 0.03", "N 0.02 1.14 -0.47 0.03", "N 1.31 -0.87 -1.68 0.00", "N -0.05 1.02 -3.13 0.00", "N -1.33 -0.86 -1.67 0.00"]}, "spin_on_all_atoms_by_element": {"HSE06": {"C": 0.65, "N": 0.2, "P": 0.01, "Si": 0.14}, "DD-PBE0": {"C": 0.65, "N": 0.2, "P": 0.01, "Si": 0.14}, "r²SCAN": {"C": 0.66, "N": 0.18, "P": 0.01, "Si": 0.15}, "PBEsol": {"C": 0.57, "N": 0.25, "P": 0.01, "Si": 0.17}}, "isotopes": {"¹³C": {"I": "1/2", "γ/2π_MHz/T": 10.708, "natural_abundance_percent": 1.07, "tests_on_radicals": {"with s-like spin": {"all_electron_a_in_HSE06_MHz": 288, "VASP's_error_percent": {"HSE06": 1, "r²SCAN": 9, "PBEsol": 5}}, "with pure p spin": {"all_electron_a_in_HSE06_MHz": 83.2, "VASP's_error_percent": {"HSE06": 5, "r²SCAN": 40, "PBEsol": 19}}, "VASP's_error_in_b_in_HSE06_percent": 3}}, "³¹P": {"I": "1/2", "γ/2π_MHz/T": 17.251, "natural_abundance_percent": 100.0, "tests_on_radicals": {"with s-like spin": {"all_electron_a_in_HSE06_MHz": 1159, "VASP's_error_percent": {"HSE06": 2, "r²SCAN": -4, "PBEsol": 3}}, "with pure p spin": {"all_electron_a_in_HSE06_MHz": 131, "VASP's_error_percent": {"HSE06": 14, "r²SCAN": -21, "PBEsol": 31}}, "VASP's_error_in_b_in_HSE06_percent": -1}}, "²⁹Si": {"I": "1/2", "γ/2π_MHz/T": -8.465, "natural_abundance_percent": 4.6832, "tests_on_radicals": {"with s-like spin": {"all_electron_a_in_HSE06_MHz": -416, "VASP's_error_percent": {"HSE06": 1, "r²SCAN": -5, "PBEsol": 2}}, "with pure p spin": {"all_electron_a_in_HSE06_MHz": -145, "VASP's_error_percent": {"HSE06": 3, "r²SCAN": -15, "PBEsol": 8}}, "VASP's_error_in_b_in_HSE06_percent": -1}}, "¹⁴N": {"I": "1", "γ/2π_MHz/T": 3.078, "Q_barn": 0.02044, "natural_abundance_percent": 99.632, "tests_on_radicals": {"with s-like spin": {"all_electron_a_in_HSE06_MHz": 127, "VASP's_error_percent": {"HSE06": 2, "r²SCAN": 13, "PBEsol": 5}}, "with pure p spin": {"all_electron_a_in_HSE06_MHz": 26.2, "VASP's_error_percent": {"HSE06": 6, "r²SCAN": 67, "PBEsol": 22}}, "VASP's_error_in_b_in_HSE06_percent": 3}}}, "about_the_shells": "No symmetry was imposed on the runs. The approximate point group has those of the crystal's operations that keep the nearby atoms within 0.07 Å (0.2 Å in a flexible network, if its bonds match), and the main spins and their couplings within 15%, in HSE06 or on a mesh if one was run. Spins and tensors are averaged over it, since the supercell and its k-point often have less symmetry than the defect. Where they split like nuclei by more than that, the group found is too low. A shell is the nuclei of one element that lie about as far from the defect's middle and whose principal values match within about 5% of the largest, by symmetry or by chance. Its values are their mean, and its place, neighbours and axis are those of one of them. Only the defect's own atoms, those with the most spin and the most strongly coupled are given, and none that lies nearly as close to the defect's image in the next cell. The values are for one frozen structure, whose spin can be gathered on fewer atoms than ESR finds. A real centre that hops or tunnels between like distortions shows their average, and one on another of the host's sites may differ.", "approximate_point_group": "C1", "shells": [{"nucleus": "¹³C", "count": 1, "role": "the defect's own and the one with the most spin in HSE06", "place_Å": "0.00 -0.18 1.67", "neighbours": "3 N at 1.44 to 1.46 Å", "spin_on_each_atom": {"HSE06": 0.651, "DD-PBE0": 0.652, "r²SCAN": 0.661, "PBEsol": 0.569}, "spin_in_its_sphere_in_HSE06": {"s": 0.038, "p": 0.409}, "isotropic_a_MHz": {"HSE06": 175, "DD-PBE0": 174, "r²SCAN": 229, "PBEsol": 124}, "core's_part_of_a_in_HSE06_MHz": -94.8, "axial_b_MHz": {"HSE06": 78.5, "DD-PBE0": 78.6, "r²SCAN": 82.8, "PBEsol": 68.7}, "principal_values_in_HSE06_MHz": [332, 96.8, 96.2], "axis_of_b_in_HSE06": "-0.01 -0.59 0.81"}, {"nucleus": "³¹P", "count": 1, "role": "the defect's own", "place_Å": "0.00 0.18 -1.67", "from_the_nearest_atom_with_the_most_spin_Å": 3.36, "neighbours": "4 N at 1.54 to 1.69 Å", "spin_on_each_atom": {"HSE06": 0.005, "DD-PBE0": 0.005, "r²SCAN": 0.005, "PBEsol": 0.006}, "spin_in_its_sphere_in_HSE06": {"p": 0.001, "d": 0.003}, "isotropic_a_MHz": {"HSE06": 5.46, "DD-PBE0": 5.36, "r²SCAN": 6.28, "PBEsol": 9.76}, "axial_b_MHz": {"HSE06": -0.96, "DD-PBE0": -0.96, "r²SCAN": -1.08, "PBEsol": -1.03}, "principal_values_in_HSE06_MHz": [7.2, 5.64, 3.53]}, {"nucleus": "²⁹Si", "count": 1, "place_Å": "-0.22 2.65 2.62", "from_the_nearest_atom_with_the_most_spin_Å": 3.0, "neighbours": "4 N at 1.73 to 1.77 Å", "spin_on_each_atom": {"HSE06": 0.021, "DD-PBE0": 0.021, "r²SCAN": 0.022, "PBEsol": 0.023}, "spin_in_its_sphere_in_HSE06": {"s": 0.008, "p": 0.01, "d": 0.002}, "isotropic_a_MHz": {"HSE06": -73.0, "DD-PBE0": -73.0, "r²SCAN": -77.1, "PBEsol": -85.2}, "axial_b_MHz": {"HSE06": -4.01, "DD-PBE0": -4.02, "r²SCAN": -4.02, "PBEsol": -4.04}, "principal_values_in_HSE06_MHz": [-81.0, -69.1, -68.9], "axis_of_b_in_HSE06": "-0.19 0.95 0.23"}, {"nucleus": "²⁹Si", "count": 1, "place_Å": "0.00 0.06 4.18", "from_the_nearest_atom_with_the_most_spin_Å": 2.52, "neighbours": "4 N at 1.72 to 1.74 Å", "spin_on_each_atom": {"HSE06": 0.034, "DD-PBE0": 0.034, "r²SCAN": 0.034, "PBEsol": 0.039}, "spin_in_its_sphere_in_HSE06": {"s": 0.008, "p": 0.01, "d": 0.007}, "isotropic_a_MHz": {"HSE06": -70.9, "DD-PBE0": -70.9, "r²SCAN": -75.6, "PBEsol": -74.7}, "axial_b_MHz": {"HSE06": -3.84, "DD-PBE0": -3.85, "r²SCAN": -3.98, "PBEsol": -3.82}, "principal_values_in_HSE06_MHz": [-78.6, -67.1, -67.0], "axis_of_b_in_HSE06": "-0.05 0.91 -0.41"}, {"nucleus": "²⁹Si", "count": 1, "place_Å": "-2.09 -1.32 -0.14", "from_the_nearest_atom_with_the_most_spin_Å": 2.99, "neighbours": "4 N at 1.75 to 1.78 Å", "spin_on_each_atom": {"HSE06": 0.024, "DD-PBE0": 0.024, "r²SCAN": 0.025, "PBEsol": 0.028}, "spin_in_its_sphere_in_HSE06": {"s": 0.007, "p": 0.009, "d": 0.002}, "isotropic_a_MHz": {"HSE06": -65.7, "DD-PBE0": -65.6, "r²SCAN": -70.3, "PBEsol": -78.1}, "axial_b_MHz": {"HSE06": -3.9, "DD-PBE0": -3.9, "r²SCAN": -4.02, "PBEsol": -4.08}, "principal_values_in_HSE06_MHz": [-73.5, -62.0, -61.6], "axis_of_b_in_HSE06": "0.48 0.66 0.58"}, {"nucleus": "²⁹Si", "count": 1, "place_Å": "-2.19 -1.40 2.74", "from_the_nearest_atom_with_the_most_spin_Å": 2.73, "neighbours": "4 N at 1.72 to 1.76 Å", "spin_on_each_atom": {"HSE06": 0.014, "DD-PBE0": 0.014, "r²SCAN": 0.015, "PBEsol": 0.015}, "spin_in_its_sphere_in_HSE06": {"s": 0.005, "p": 0.006, "d": 0.002}, "isotropic_a_MHz": {"HSE06": -48.5, "DD-PBE0": -48.6, "r²SCAN": -50.1, "PBEsol": -47.2}, "axial_b_MHz": {"HSE06": -2.55, "DD-PBE0": -2.56, "r²SCAN": -2.56, "PBEsol": -2.31}, "principal_values_in_HSE06_MHz": [-53.6, -46.2, -45.7], "axis_of_b_in_HSE06": "-0.60 -0.04 0.80"}, {"nucleus": "¹⁴N", "count": 1, "place_Å": "0.02 1.14 -0.47", "from_the_nearest_atom_with_the_most_spin_Å": 2.51, "neighbours": "1 P at 1.54 Å and 1 Si at 1.66 Å", "spin_on_each_atom": {"HSE06": 0.027, "DD-PBE0": 0.027, "r²SCAN": 0.026, "PBEsol": 0.029}, "spin_in_its_sphere_in_HSE06": {"s": 0.005, "p": 0.012}, "isotropic_a_MHz": {"HSE06": 14.8, "DD-PBE0": 14.8, "r²SCAN": 15.8, "PBEsol": 14.2}, "core's_part_of_a_in_HSE06_MHz": -0.61, "axial_b_MHz": {"HSE06": 1.14, "DD-PBE0": 1.14, "r²SCAN": 1.15, "PBEsol": 1.15}, "principal_values_in_HSE06_MHz": [17.1, 13.7, 13.7], "axis_of_b_in_HSE06": "0.00 -0.55 0.84", "quadrupole_coupling_eQVzz/h_MHz": {"HSE06": 2.14, "DD-PBE0": 2.15, "r²SCAN": 2.12, "PBEsol": 1.95}, "η_in_HSE06": 0.25}, {"nucleus": "¹⁴N", "count": 1, "place_Å": "1.22 -0.87 1.36", "from_the_nearest_atom_with_the_most_spin_Å": 1.44, "neighbours": "1 C at 1.44 Å and 2 Si at 1.75 to 1.76 Å", "spin_on_each_atom": {"HSE06": 0.062, "DD-PBE0": 0.062, "r²SCAN": 0.054, "PBEsol": 0.074}, "spin_in_its_sphere_in_HSE06": {"s": -0.001, "p": 0.02}, "isotropic_a_MHz": {"HSE06": -2.97, "DD-PBE0": -3.05, "r²SCAN": -0.31, "PBEsol": -2.69}, "core's_part_of_a_in_HSE06_MHz": -2.04, "axial_b_MHz": {"HSE06": 3.28, "DD-PBE0": 3.27, "r²SCAN": 3.0, "PBEsol": 3.41}, "principal_values_in_HSE06_MHz": [-6.42, -6.08, 3.59], "axis_of_b_in_HSE06": "0.14 -0.35 0.93", "quadrupole_coupling_eQVzz/h_MHz": {"HSE06": -3.38, "DD-PBE0": -3.39, "r²SCAN": -3.43, "PBEsol": -3.03}, "η_in_HSE06": 0.88}], "agreement_between_methods": {"about": "Each is against HSE06. The overlap is 1 − Σ|s − s′|/Σ(|s| + |s′|) over all atoms, and is 1 where their spins are the same. The counts and the mean are over the shells above that have a principal value of 5 MHz or more in HSE06, and the mean is of the changes' sizes, in the principal value whose axis lies nearest to that of HSE06's largest. DD-PBE0 has nearly HSE06's share of exact exchange in this host, so their agreement is little test.", "DD-PBE0": {"overlap_of_the_atoms'_spins": 1.0, "shells_with_the_same_sign_of_a": "8 of 8", "same_strongest_shell": true, "mean_change_in_the_largest_principal_value_percent": 0}, "r²SCAN": {"overlap_of_the_atoms'_spins": 0.98, "shells_with_the_same_sign_of_a": "8 of 8", "same_strongest_shell": true, "mean_change_in_the_largest_principal_value_percent": 14}, "PBEsol": {"overlap_of_the_atoms'_spins": 0.92, "shells_with_the_same_sign_of_a": "8 of 8", "same_strongest_shell": true, "mean_change_in_the_largest_principal_value_percent": 16}}, "host_crystal": {"space_group": "P6_3/m", "primitive_cell_Å": ["0.0000 0.0000 -2.9061", "3.8027 -6.5865 0.0000", "-7.6055 0.0000 0.0000"], "supercell_matrix": [[0, 2, 1], [0, 1, -1], [-4, -1, 0]], "nearest_image_Å": 13.2}, "run_times": ["a rough start in PBEsol or PBEsol+U, an HSE06 relaxation, and the couplings in HSE06 and then in the three other methods, in VASP (168 atoms): 3,408 s on 16 vCPUs (AMD EPYC)."]}